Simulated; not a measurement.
{"formula": "ScNi5", "space_group": "P6/mmm", "property": "phonon spectrum", "method": {"name": "harmonic phonons by finite displacements in r²SCAN", "program": "The DFT code for the forces and phonopy 4.13 for the interpolation, with our own scripts for the force constants and sums", "known_error": "In our tests on crystals that r²SCAN makes magnetic metals, the highest optical frequency at Γ, without any longitudinal shift, was typically 4% from the measured one and at worst 19% (12 crystals), but it gave a stable ferromagnet (hcp Co) a large imaginary mode in two programs."}, "notes": ["The force constants are from frozen waves at 12 distinct wavevectors, on a superlattice that is at least 15 Å across.", "The electrons are smeared by 0.15 eV, which weakens any anomaly that comes from the Fermi surface.", "The sums over the modes are given whether or not the crystal survives to each temperature, and leave out anharmonicity, thermal expansion, the electrons' part and the spins' part.", "The k-points can move a metal's low modes far: in our tests a denser mesh raised one by half in one metal, and made a large imaginary one real in another.", "The spectrum is that of this magnetic state, and weak moments that the real metal lacks could hide an instability.", "An instability that the Fermi surface causes between the calculated wavevectors could be missed, as could a weak one to a uniform strain.", "The Debye temperature is that of a Debye spectrum with the same mean frequency, and can lie far from the usual one, which rests on the sound waves.", "The dispersion's lines are in the reciprocal axes of the conventional cell, and run from Γ up to the wave that doubles the primitive cell. A point with * is interpolated, which is least sure for the lowest branches, and can make a real mode imaginary.", "The remaining notes are on the crystal's structure and ground state.", "r²SCAN can give a metal moments that are too large, or that the real one lacks, and can choose the wrong order."], "values": {"has_imaginary_modes": false, "highest_frequency_cm-1": 393, "optical_frequencies_at_gamma_cm-1": [77, 89, 144, 144, 178, 178, 211, 211, 215, 215, 273, 281, 281, 333, 370], "frequencies_at_zone_boundary_cm-1": {"M": [66, 96, 115, 130, 146, 146, 152, 168, 169, 184, 204, 218, 220, 265, 300, 303, 318, 341], "L": [72, 88, 110, 130, 149, 154, 173, 179, 186, 191, 239, 242, 249, 256, 262, 269, 324, 363], "A": [81, 104, 104, 106, 106, 126, 126, 130, 229, 229, 234, 235, 262, 262, 269, 269, 282, 393]}, "dispersion_cm-1": {"(ζ, 0, 0)": {"ζ = 0": [0, 0, 0, 77, 89, 144, 144, 178, 178, 211, 211, 215, 215, 273, 281, 281, 333, 370], "ζ = 1/8*": [32, 33, 62, 87, 92, 145, 149, 175, 176, 210, 211, 211, 215, 276, 279, 282, 331, 367], "ζ = 1/4": [53, 64, 98, 107, 117, 146, 155, 170, 171, 196, 210, 213, 217, 272, 285, 286, 327, 359], "ζ = 3/8*": [63, 89, 106, 123, 145, 148, 161, 161, 174, 179, 209, 218, 218, 267, 294, 295, 322, 348], "ζ = 1/2": [66, 96, 115, 130, 146, 146, 152, 168, 169, 184, 204, 218, 220, 265, 300, 303, 318, 341]}, "(ζ, ζ, 0)": {"ζ = 0": [0, 0, 0, 77, 89, 144, 144, 178, 178, 211, 211, 215, 215, 273, 281, 281, 333, 370], "ζ = 1/6*": [73, 75, 99, 100, 137, 142, 157, 166, 173, 190, 213, 213, 217, 270, 288, 289, 326, 356], "ζ = 1/4": [94, 105, 114, 117, 137, 147, 154, 167, 172, 182, 214, 214, 220, 263, 300, 305, 318, 340], "ζ = 1/3*": [98, 124, 124, 131, 143, 143, 143, 143, 174, 198, 211, 211, 221, 260, 310, 310, 322, 322], "ζ = 1/2": [66, 96, 115, 130, 146, 146, 152, 168, 169, 184, 204, 218, 220, 265, 300, 303, 318, 341]}, "(0, 0, ζ)": {"ζ = 0": [0, 0, 0, 77, 89, 144, 144, 178, 178, 211, 211, 215, 215, 273, 281, 281, 333, 370], "ζ = 1/8*": [34, 34, 70, 76, 101, 143, 143, 163, 163, 213, 213, 227, 227, 267, 280, 280, 329, 375], "ζ = 1/4": [66, 66, 77, 109, 137, 137, 140, 140, 150, 219, 219, 244, 244, 254, 276, 276, 318, 384], "ζ = 3/8*": [80, 92, 92, 113, 113, 125, 133, 133, 205, 226, 226, 240, 257, 257, 272, 272, 299, 391], "ζ = 1/2": [81, 104, 104, 106, 106, 126, 126, 130, 229, 229, 234, 235, 262, 262, 269, 269, 282, 393]}}, "density_of_states": {"bin_width_cm-1": 20, "percent_of_modes": [0, 0, 1, 2, 8, 10, 8, 10, 9, 7, 7, 7, 6, 10, 4, 2, 4, 2, 2, 1]}, "mean_frequency_cm-1": 198, "mean_frequency_by_element_cm-1": {"Sc": 159, "Ni": 206}, "debye_temperature_of_the_mean_frequency_K": 380, "widest_gap_cm-1": 0, "zero_point_energy_meV_per_atom": 36.8, "vibrational_free_energy_meV_per_atom": {"50 K": 37, "100 K": 34, "200 K": 19, "298 K": -7, "600 K": -128, "1000 K": -347}, "vibrational_entropy_J_per_K_mol_atoms": {"50 K": 2.0, "100 K": 8.4, "200 K": 20.6, "298 K": 29.4, "600 K": 46.0, "1000 K": 58.6}, "isochoric_heat_capacity_J_per_K_mol_atoms": {"50 K": 5.1, "100 K": 13.7, "200 K": 20.8, "298 K": 22.9, "600 K": 24.4, "1000 K": 24.7}, "isochoric_specific_heat_at_298_K_J_per_g_K": 0.406, "mean_on_site_force_constant_N_per_m": {"Sc": 74, "Ni": 170}, "rms_displacement_along_one_axis_at_298_K_Å": {"Sc": 0.097, "Ni": 0.075}, "rms_displacement_along_one_axis_at_0_K_Å": {"Sc": 0.052, "Ni": 0.041}, "rms_displacement_by_axis_at_298_K_Å": {"Sc": {"c": 0.124, "perpendicular to c": 0.081}, "Ni": {"c": 0.065, "perpendicular to c": 0.08}}}, "structure": {"cell": {"a": 4.701, "c": 3.916}, "sites": [["Sc", "1a", 0, 0, 0], ["Ni", "2c", "1/3", "2/3", 0], ["Ni", "3g", 0.5, 0, 0.5]], "relaxed_in": "r²SCAN", "starting_structure": "a measured one from the Crystallography Open Database"}, "ground_state": {"method": "r²SCAN", "program": "dft", "energy_above_hull_meV_per_atom": 14, "magnetic_order": "ferromagnetic"}, "notes_on_the_results": {"notes": ["The zone's boundary is listed only where a wave doubles the cell. The softest mode there has 100% of its kinetic energy on Ni, and moves the atoms mostly perpendicular to c. Ni moves furthest.", "The spectrum has no gap wider than 6 cm⁻¹.", "The forces are those of its calculated ferromagnetic order at 0 K."]}, "run_times": {"this_property": ["r²SCAN single point (6 atoms, 2,304 k-points, spin-polarised): 47 s on 4 vCPUs (AMD EPYC).", "r²SCAN single point, 43 runs (spin-polarised): from 63 s (6 atoms, 2,304 k-points) to 13 min (24 atoms, 576 k-points) on 16 vCPUs, summing to 4.8 h.", "phonopy, phonon spectrum and thermal properties from given force constants (6 atoms): 2 s on 4 vCPUs (AMD EPYC).", "phonopy, phonon density of states from given force constants (6 atoms): 2 s on 4 vCPUs (AMD EPYC).", "phonopy, phonon dispersion from given force constants (6 atoms): 1 s on 4 vCPUs (AMD EPYC).", "Together these used 76 vCPU-hours."]}}